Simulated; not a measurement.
{"formula": "AgRhIrO6", "space_group": "P-31c", "property": "electric field gradients and quadrupole couplings", "method": {"name": "r²SCAN", "program": "dft", "known_error": "These runs use the DFT code's usual PAW data, as the ground state did."}, "notes": ["The gradients are for atoms at rest. Vzz is the tensor's principal value of largest size. A coupling is the size of eQVzz/h, for the isotope's tabulated quadrupole moment Q (Stone, IAEA, INDC(NDS)-0833, 2021).", "Spin–orbit coupling is left out, which can move the gradients at and beside Ir. In our tests it moved some heavy elements' by next to nothing, and Bi's in Bi₂Se₃ by over half.", "The gradient at Ir depends on how its open d shell is filled, which spin–orbit coupling, left out here, can change. In our tests on four salts of Fe with nearly degenerate d orbitals, the splittings were mostly 1.6 to 3 times too large.", "The remaining notes are on the crystal's structure and ground state.", "Without a U, r²SCAN can turn an insulating oxide or halide with moments into a metal.", "The magnetic orders were compared without spin–orbit coupling, which is strong on Rh and Ir, and can change which is lowest.", "r²SCAN can give a metal moments that are too large, or that the real one lacks, and can choose the wrong order."], "caution": "Some of these results are doubtful; see the notes after them.", "structure": {"cell": {"a": 5.181, "c": 9.126}, "sites": [["Ag", "2b", 0, 0, 0], ["Rh", "2c", "1/3", "2/3", 0.25], ["Ir", "2d", "2/3", "1/3", 0.25], ["O", "12i", 0.005, 0.375, 0.635]], "relaxed_in": "r²SCAN", "starting_structure": "a calculated one from the Alexandria database"}, "values": {"sites": {"Ag": {"Vzz_1e21_V_per_m2": 4.07, "asymmetry": 0.2}, "Rh": {"Vzz_1e21_V_per_m2": 2.72, "asymmetry": 0.68}, "Ir": {"Vzz_1e21_V_per_m2": 4.4, "asymmetry": 0.29, "Vzz_axis": "at 62° to its shortest bond (to O)", "isotope": "191Ir", "quadrupole_coupling_size_MHz": 86.8, "highest_NQR_line_MHz": 44.0}, "O": {"Vzz_1e21_V_per_m2": -7.67, "asymmetry": 0.17, "isotope": "17O", "quadrupole_coupling_size_MHz": 4.75, "highest_NQR_line_MHz": 1.42}}}, "ground_state": {"method": "r²SCAN", "program": "dft", "energy_above_hull_meV_per_atom": 83, "magnetic_order": "antiferromagnetic"}, "notes_on_the_results": {"notes": ["By Löwdin's projections in the DFT code, Ir's d orbitals hold 6.67 electrons, and dxy + dx²−y² − (dxz + dyz)/2 − dz² is −0.03, with z along the axis of Vzz. These counts move charge from anions to cations, so they compare only between sites with like neighbours, and to about 0.03 electron. A positive imbalance makes Vzz more positive, but uneven p orbitals, which aren't counted, often outweigh it.", "The gradient at Ir is less sure than the known error says.", "At Ag, Rh and O, a coarser mesh of k-points may change the gradient by up to a quarter, or by 0.04 × 10²¹ V/m² where it is small.", "The gradients are those of the magnetic state, whose order, uneven filling of the orbitals or slight distortion can give a site a gradient or an asymmetry that the structure's symmetry forbids. Where it makes a site's atoms differ, the largest is given. Vzz runs from −7.67 to −6.13 at O. An NQR line leaves out the hyperfine field of that order, which would split it.", "The remaining notes are on the crystal's structure and ground state.", "In its magnetic order, a distortion strains the crystal by up to 1.2% and shifts atoms by up to 0.04 Å, which is averaged out in the structure that is given."]}, "run_times": {"this_property": ["r²SCAN single point with electric field gradients (36 atoms, 224 k-points, spin-polarised): 3.0 min on 16 vCPUs (Intel Xeon).", "r²SCAN single point with electric field gradients on a coarser k-mesh as a check (36 atoms, 128 k-points, spin-polarised): 2.7 min on 16 vCPUs (Intel Xeon).", "r²SCAN single point (36 atoms, 300 k-points, spin-polarised): 94 s on 16 vCPUs (AMD EPYC).", "Together these used 2.0 vCPU-hours."]}}